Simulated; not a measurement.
{"formula": "MgSe", "space_group": "P6_3/mmc", "property": "lattice thermal conductivity", "of": {"temperature_K": 600}, "method": {"name": "the phonons' Boltzmann equation with three-phonon, four-phonon and isotope scattering, and wave-like tunnelling between branches, on forces from r²SCAN", "program": "The DFT code, phono3py 4.13 and FourPhonon 1.3, with our own scripts for the force constants", "known_error": "In our test of r²SCAN near 300 K on 7 crystals with such strongly damped phonons, it was typically a factor of 1.4 from the measured value, and mostly too low."}, "notes": ["The conductivity is a mean over directions, for the perfect lattice as it is at 0 K, whether or not that survives to this temperature.", "The force constants were fitted to the forces in 84 randomly displaced supercells, with Born charges found by perturbation theory with r²SCAN.", "The strongest bonds set the cubic forces' share, which says little of a loosely held atom.", "The carriers' medians are weighted by the heat that each mode carries, and that of the free path needn't be the product of the other two. These medians follow whichever modes still carry the heat, so more scattering can raise them.", "Branches are counted from the lowest at each wavevector.", "The phonons' mesh has 3,971 wavevectors, and a listed mode's share of the heat is that of all its equivalent wavevectors together. The modes nearest Γ also stand for the longer waves that the mesh misses, so their shares, and those of the lowest frequencies, depend on the mesh. The four-phonon rates are sampled at random, so the lifetime and share of a mode that is scattered mostly that way can be far off.", "Tunnelling between branches is in the conductivity, and is left out of the shares of the heat and of the medians.", "Wavevectors q are in the reciprocal axes of the conventional cell.", "The remaining notes are on the crystal's structure and ground state.", "The gap in r²SCAN is typically 20 to 30% too narrow, by our tests."], "caution": "Some of these results are doubtful; see the notes after them.", "values": {"conductivity_W_per_m_K": 2.4, "conductivity_by_axis_W_per_m_K": {"a": 2.1, "b": 2.1, "c": 3.0}, "isotopically_pure_conductivity_W_per_m_K": 2.4, "conductivity_in_100_nm_grains_W_per_m_K": 2.1, "conductivity_by_axis_within_one_100_nm_grain_W_per_m_K": {"a": 1.9, "b": 1.9, "c": 2.5}, "frequency_below_which_heat_is_carried_in_100_nm_grains_cm-1": {"50%": 99, "90%": 194}, "percent_of_heat_by_the_lowest_three_branches_in_100_nm_grains": 63, "lattice_thermal_diffusivity_mm2_per_s": 1.2, "isochoric_heat_capacity_MJ_per_m3_K": 1.98, "heat_carriers": {"median_free_path_nm": 5.1, "median_speed_km_per_s": 2.8, "median_lifetime_ps": 1.8, "percent_of_heat_capacity_that_carries_half_the_heat": 3.9}, "frequency_below_which_heat_is_carried_cm-1": {"50%": 92, "90%": 183}, "percent_of_heat_by_frequency_cm-1": {"0 to 25": 2, "25 to 50": 20, "50 to 75": 17, "75 to 100": 16, "100 to 125": 16, "125 to 150": 12, "150 to 175": 6, "175 to 200": 3, "200 to 225": 2, "225 to 250": 1, "over 250": 5}, "percent_of_heat_by_branch": {"1": 14, "2": 26, "3": 27, "4": 8, "5": 10, "6": 4, "7 to 12": 11}, "modes_that_carry_the_most_heat": [{"branch": 3, "at": "q = (0, 0, 1/11)", "equivalent_wavevectors": 2, "frequency_cm-1": 29, "speed_km_per_s": 6.1, "lifetime_ps": 43, "percent_of_heat": 3.3}, {"branch": 2, "at": "q = (1/19, 0, 1/11)", "equivalent_wavevectors": 12, "frequency_cm-1": 25, "speed_km_per_s": 3.5, "lifetime_ps": 23, "percent_of_heat": 3.1}, {"branch": 3, "at": "q = (1/19, 0, 0)", "equivalent_wavevectors": 6, "frequency_cm-1": 28, "speed_km_per_s": 5.3, "lifetime_ps": 13, "percent_of_heat": 2.4}, {"branch": 3, "at": "q = (1/19, 0, 1/11)", "equivalent_wavevectors": 12, "frequency_cm-1": 36, "speed_km_per_s": 5.1, "lifetime_ps": 6.6, "percent_of_heat": 1.9}, {"branch": 3, "at": "q = (1/19, 0, 2/11)", "equivalent_wavevectors": 12, "frequency_cm-1": 60, "speed_km_per_s": 5.4, "lifetime_ps": 4.5, "percent_of_heat": 1.1}, {"branch": 3, "at": "q = (1/19, 1/19, 0)", "equivalent_wavevectors": 6, "frequency_cm-1": 48, "speed_km_per_s": 5.0, "lifetime_ps": 8.4, "percent_of_heat": 1.0}, {"branch": 2, "at": "q = (1/19, 0, 0)", "equivalent_wavevectors": 6, "frequency_cm-1": 16, "speed_km_per_s": 2.9, "lifetime_ps": 18, "percent_of_heat": 1.0}, {"branch": 3, "at": "q = (2/19, 1/19, 1/11)", "equivalent_wavevectors": 24, "frequency_cm-1": 75, "speed_km_per_s": 4.7, "lifetime_ps": 2.6, "percent_of_heat": 0.9}], "heat_capacity_weighted_anharmonic_linewidth_percent_of_frequency": 6.9, "cubic_forces_at_classical_thermal_displacements_percent_of_harmonic": 25, "four_phonon_percent_of_heat_carrying_phonons_scattering": 16, "tunnelling_percent_of_conductivity": 9}, "structure": {"cell": {"a": 3.846, "c": 6.416}, "sites": [["Mg", "2a", 0, 0, 0], ["Se", "2c", "1/3", "2/3", 0.25]], "relaxed_in": "r²SCAN", "starting_structure": "a calculated one from the Alexandria database"}, "ground_state": {"method": "r²SCAN", "program": "dft", "energy_above_hull_meV_per_atom": 24, "magnetic_order": "none"}, "notes_on_the_results": {"notes": ["The conductivity would be 20% higher without four-phonon scattering, and 1% higher in the relaxation-time approximation.", "Our own correction for the longest sound waves, which phono3py's mesh samples poorly, gives 5% of the conductivity.", "The grains' walls are taken to scatter every phonon. The conductivity in grains includes 0.23 W/(m K) of tunnelling, which was calculated again with the walls' scattering added to the modes' widths. The values by axis within one grain include tunnelling.", "Tunnelling isn't calculated again for the mean values without four-phonon scattering and with one isotope of each element, but is held at 0.23 W/(m K).", "By the fitted force constants, the lowest optical mode at Γ is 125 cm⁻¹, moving the atoms mostly perpendicular to c, with 100% of its kinetic energy on Se; and the lowest mode of the waves that double the cell, at A, is 70 cm⁻¹, moving the atoms mostly perpendicular to c, with 75% of its kinetic energy on Se and 25% on Mg. A mode can be low because its atoms are heavy, so these shares needn't show which atom is held most loosely.", "At 600 K its phonons are strongly damped. Heat then also shifts their frequencies, which is left out, and can change the value by a third or more.", "A separate calculation of its harmonic spectrum, by frozen waves, found no imaginary mode at its own wavevectors.", "The remaining notes are on the crystal's structure and ground state.", "The crystal lies 24 meV per atom above another structure of this formula, one from the Materials Project in space group P6_3mc.", "Another structure of this formula, a measured one (COD 9008673) in space group Fm-3m, lies 12 meV per atom below the crystal."]}, "run_times": {"this_property": ["Drawing of randomly displaced supercells: 1 s on 4 vCPUs (AMD EPYC).", "r²SCAN single point, 72 runs: from 13 s (16 atoms, 3×3×3 k-mesh) to 34 s (32 atoms, 12 k-points) on 4 vCPUs (AMD EPYC), summing to 26 min.", "r²SCAN single point, 16 runs: from 9 s (28 atoms, 18 k-points) to 22 s (32 atoms, 36 k-points) on 16 vCPUs (AMD EPYC), summing to 3.7 min.", "r²SCAN DFPT permittivity and Born charges with their ground state (4 atoms, 144 k-points, 320-point k-mesh for the density and further k-points of its own for the field's response): 23 s on 4 vCPUs (AMD EPYC).", "phono3py and FourPhonon, phonon Boltzmann transport with three-phonon scattering and randomly sampled four-phonon processes, after a fit of force constants to given forces (4 atoms, 3,971 three-phonon q-points): 4.9 min on 16 vCPUs (AMD EPYC).", "Together these used 4.0 vCPU-hours."]}}